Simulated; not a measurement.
{"formula": "C4H5ErN2O7S", "space_group": "P2_1/c", "property": "orbital make-up of the electronic states", "method": {"name": "r²SCAN+rVV10, with Löwdin's projections of the states", "program": "our DFT code", "known_error": "In our tests on 61 crystals, our DFT code and VASP agreed within 0.05 eV on a centre and 1 point on a share nine times in ten, but another choice of orbitals often changes a share by 10 to 60% of itself, and typically moves a centre by 0.1 eV, or by 0.3 for an early metal's d and 0.7 for a metal's p."}, "notes": ["Our DFT code projects the states on free atoms' orbitals, made orthogonal by Löwdin's method, and our own script averages over energy, so counts and shares are approximate.", "A shell's centre is the mean energy of the middle 80% of its filled states, over all its element's atoms, and its marks are the means around their 10% and 90% points. Its count includes its share of the bonds, so a formally empty shell has one too.", "Energies are from the valence-band top, and states are counted down to −12 eV. A shell may have gaps between its marks, so its centre is a mean and needn't be a level. Weight in a distant band can pull a mark far out, and the centre too.", "The shares of the highest filled and the lowest empty state are means over any states that are degenerate with them. Those within 0.3 eV can differ, since a flatter band nearby can outweigh that state.", "The rest of the states lies in shells that aren't named, such as most elements' outer s, or in no orbital, as between the atoms. Most metals' empty p shells aren't projected on, so their neighbours' counts and shares take in part of that weight.", "The d shell of Er is wide enough to take in part of the neighbours' states, so its weight in the filled states can be too high.", "The remaining notes are on the crystal's structure and ground state.", "Er is calculated as trivalent, with its 4f electrons held in the core, so their moment and levels are left out. Its PAW file is pslibrary's, regenerated with an added f projector that was set by agreement with VASP.", "The gap in r²SCAN+rVV10 is usually too narrow, but the 4f levels that are left out, above all Pr's and Tb's, can really lie inside a wide gap, and make the real one narrower still."], "caution": "Some of these results are doubtful; see the notes after them.", "values": {"filled_shells": {"Er 5d": {"electrons_per_atom": 1.2, "centre_eV": -4.56, "lower_mark_eV": -8.5, "upper_mark_eV": -1.9}, "C 2p": {"electrons_per_atom": 2.4, "centre_eV": -5.55, "lower_mark_eV": -10.4, "upper_mark_eV": -0.7}, "O 2p": {"electrons_per_atom": 4.8, "centre_eV": -3.79, "lower_mark_eV": -7.7, "upper_mark_eV": -1.4}, "N 2p": {"electrons_per_atom": 3.6, "centre_eV": -5.24, "lower_mark_eV": -10.5, "upper_mark_eV": -1.9}, "H 1s": {"electrons_per_atom": 0.5, "centre_eV": -7.44, "lower_mark_eV": -10.5, "upper_mark_eV": -5.0}, "S 3p": {"electrons_per_atom": 1.2, "centre_eV": -7.05, "lower_mark_eV": -7.8, "upper_mark_eV": -4.9}}, "shares_within_0.3_eV_of_the_valence_band_top_percent": {"C 2p": 85, "O 2p": 9, "N 2p": 5, "the rest": 1}, "shares_within_0.3_eV_of_the_conduction_band_bottom_percent": {"C 2p": 58, "O 2p": 21, "N 2p": 11, "Er 5d": 5, "the rest": 5}, "shares_of_the_highest_filled_state_percent": {"C 2p": 85, "O 2p": 9, "N 2p": 5, "the rest": 1}, "shares_of_the_lowest_empty_state_percent": {"C 2p": 53, "N 2p": 17, "O 2p": 16, "Er 5d": 10, "the rest": 4}}, "structure": {"cell": {"a": 11.023, "b": 6.361, "c": 11.926, "beta": 107.62}, "sites": [["Er", "4e", 0.1593, 0.1363, 0.1053], ["C", "4e", 0.2728, 0.2241, 0.8905], ["C", "4e", 0.3878, 0.2344, 0.9917], ["C", "4e", 0.4869, 0.2292, 0.1774], ["C", "4e", 0.4855, 0.7382, 0.9969], ["O", "4e", 0.043, 0.0234, 0.2235], ["O", "4e", 0.0494, 0.679, 0.5096], ["O", "4e", 0.1329, 0.012, 0.6004], ["O", "4e", 0.174, 0.1564, 0.9133], ["O", "4e", 0.1997, 0.6238, 0.9387], ["O", "4e", 0.2613, 0.6946, 0.6279], ["O", "4e", 0.2773, 0.2185, 0.2912], ["N", "4e", 0.3725, 0.214, 0.1014], ["N", "4e", 0.425, 0.7434, 0.8792], ["H", "4e", 0.0355, 0.0576, 0.8114], ["H", "4e", 0.0831, 0.5258, 0.8037], ["H", "4e", 0.3302, 0.7236, 0.8414], ["H", "4e", 0.4324, 0.7197, 0.0584], ["H", "4e", 0.4904, 0.7228, 0.2286], ["S", "4e", 0.1624, 0.6768, 0.0423]], "relaxed_in": "r²SCAN+rVV10", "starting_structure": "a measured one from the Crystallography Open Database"}, "ground_state": {"method": "r²SCAN+rVV10", "program": "our DFT code", "energy_above_hull_meV_per_atom": 89, "magnetic_order_without_4f_moments": "none"}, "notes_on_the_results": {"notes": ["What a shell has below the lowest energy that is counted, as in the 2s bands of N, O and F, is left out, so its count can be short. That limit may run through a band here, so the marks and centres of C 2p, N 2p and H 1s may depend on it."]}, "run_times": {"this_property": ["Our DFT code, r²SCAN+rVV10 single point with density of states (80 atoms, 36 k-points, 270-point k-mesh for the density of states): 4.3 min on 16 vCPUs (AMD EPYC)."]}}